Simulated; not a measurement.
{"formula": "Mn2GaV2Se8", "space_group": "Imm2", "property": "electric field gradients and quadrupole couplings", "method": {"name": "r²SCAN", "program": "dft", "known_error": "In our tests on 74 crystals, none a known magnet or with a U, 83 quadrupole couplings lay typically 10% from the measured ones, but small ones can be far off, and in four salts with nearly degenerate d orbitals Fe's Mössbauer splittings were mostly 1.6 to 3 times too large."}, "notes": ["The gradients are for atoms at rest. Vzz is the tensor's principal value of largest size. A coupling is the size of eQVzz/h, for the isotope's tabulated quadrupole moment Q (Stone, IAEA, INDC(NDS)-0833, 2021). A site's number counts its element's sites in the structure's order.", "The gradients are those of the magnetic state, whose order, uneven filling of the orbitals or slight distortion can give a site a gradient or an asymmetry that the structure's symmetry forbids. Where it makes a site's atoms differ, the largest is given. An NQR line leaves out the hyperfine field of that order, which would split it.", "The remaining notes are on the crystal's structure and ground state.", "Without a U, r²SCAN can turn an insulating sulfide or selenide with moments into a metal, as r²SCAN did GaV₄S₈ in our tests, though most such metals had no gap in HSE06 either.", "r²SCAN can give a metal moments that are too large, or that the real one lacks, and can choose the wrong order."], "caution": "Some of these results are doubtful; see the notes after them.", "values": {"sites": {"Mn": {"Vzz_1e21_V_per_m2": 1.33, "asymmetry": 0.32, "isotope": "55Mn", "quadrupole_coupling_size_MHz": 10.6, "highest_NQR_line_MHz": 3.12}, "Ga": {"Vzz_1e21_V_per_m2": 1.83, "asymmetry": 0.93, "Vzz_axis": "along a", "isotope": "69Ga", "quadrupole_coupling_size_MHz": 7.56, "highest_NQR_line_MHz": 4.29}, "V": {"Vzz_1e21_V_per_m2": 1.15, "asymmetry": 0.25, "isotope": "51V", "quadrupole_coupling_size_MHz": 1.45, "highest_NQR_line_MHz": 0.309}, "Se1": {"Vzz_1e21_V_per_m2": -11.7, "asymmetry": 0.4}, "Se2": {"Vzz_1e21_V_per_m2": 13.7, "asymmetry": 0.53}, "Se3": {"Vzz_1e21_V_per_m2": 18.6, "asymmetry": 0.46}, "Se4": {"Vzz_1e21_V_per_m2": 19.1, "asymmetry": 0.06}}}, "structure": {"cell": {"a": 7.288, "b": 7.392, "c": 10.63}, "sites": [["Mn", "4d", 0, 0.2401, 0], ["Ga", "2a", 0, 0, 0.3736], ["V", "4c", 0.2156, 0, 0.7624], ["Se", "4c", 0.237, 0, -0.0026], ["Se", "4c", 0.2623, 0, 0.5157], ["Se", "4d", 0, 0.2516, 0.7606], ["Se", "4d", 0, 0.2752, 0.2494]], "relaxed_in": "r²SCAN", "starting_structure": "a guess, made by putting other elements into another crystal's structure, and relaxing or resizing it with learned potentials"}, "ground_state": {"method": "r²SCAN", "program": "dft", "energy_above_hull_meV_per_atom": 6, "magnetic_order": "ferromagnetic"}, "notes_on_the_results": {"notes": ["By Löwdin's projections, Ga's p orbital along the axis of Vzz holds 0.54 electrons, and the two across it 0.57 each on average. These counts move charge from anions to cations, so they compare only between sites with like neighbours, and to about 0.03 electron. In our tests an imbalance of under 0.2 electron followed the gradient poorly.", "At Mn, V, Se1, Se2, Se3 and Se4, a coarser mesh of k-points may change the gradient by up to a quarter, or by 0.04 × 10²¹ V/m² where it is small.", "Where the asymmetry is near 1, Vzz's sign and axis say little."]}, "run_times": {"this_property": ["r²SCAN single point with electric field gradients, 2 runs (13 atoms, spin-polarised): 48 s (300 k-points) and 3.8 min (9×9×9 k-mesh) on 16 vCPUs.", "r²SCAN single point (13 atoms, 300 k-points, spin-polarised): 84 s on 16 vCPUs (AMD EPYC).", "Together these used 96 vCPU-minutes."]}}